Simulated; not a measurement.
{"formula": "V2O3F3", "space_group": "P1", "property": "Bader charges", "method": {"name": "r²SCAN+U (U = 1 eV on V), with Bader's analysis of the density", "program": "our DFT code", "known_error": "In our tests on over 100 crystals, our DFT code's and VASP's mean charges of an element differed by 0.01 e in the median, and by about 0.3 e at most, in perchlorates, where our DFT code's match a calculation with all the electrons."}, "notes": ["Sites are numbered by element in the order of the structure's list, and are given only where an element's atoms differ by 0.05 e or more.", "A Bader charge is not an oxidation state: in a salt it's usually smaller, and in an alloy it also counts how the atoms share the space.", "Our own script averages the atoms' charges, and gives any maximum of the density on a bond between two like atoms of a non-metal or metalloid to those atoms.", "The remaining notes are on the crystal's structure and ground state.", "r²SCAN+U can choose the wrong magnetic order, or give one to a crystal that really has none.", "A U can give moments to a compound with one d electron that really has none, as it does the metal SrVO₃, and VO₂, whose ions really pair."], "caution": "The crystal's structure or ground state is in some doubt; see the notes after the results.", "values": {"mean_charges_e": {"V": 2.36, "O": -0.87, "F": -0.7}, "charges_of_unlike_sites_e": {"V1": 2.28, "V2": 2.31, "V3": 2.41, "V4": 2.4, "V5": 2.29, "V6": 2.45, "O1": -0.85, "O2": -0.9, "O3": -0.88, "O4": -0.83, "O5": -0.89, "O6": -0.9, "O7": -0.84, "O8": -0.9, "O9": -0.87}, "mean_basin_volumes_Å3": {"V": 6.7, "O": 14.6, "F": 13.6}}, "structure": {"cell": {"a": 5.136, "b": 5.149, "c": 12.958, "alpha": 89.13, "beta": 89.32, "gamma": 60.34}, "sites": [["V", "1a", 0, 0, 0], ["V", "1a", 0.0131, 0.9736, 0.5115], ["V", "1a", 0.3123, 0.3375, 0.8409], ["V", "1a", 0.4113, 0.3154, 0.3389], ["V", "1a", 0.6719, 0.6546, 0.6654], ["V", "1a", 0.723, 0.6787, 0.1762], ["O", "1a", 0.0484, 0.5409, 0.7599], ["O", "1a", 0.1428, 0.2282, 0.9272], ["O", "1a", 0.3833, 0.7388, 0.5923], ["O", "1a", 0.4538, 0.5311, 0.2564], ["O", "1a", 0.6006, 0.9645, 0.2567], ["O", "1a", 0.6973, 0.2147, 0.4189], ["O", "1a", 0.7212, 0.0711, 0.9272], ["O", "1a", 0.8149, 0.8816, 0.5907], ["O", "1a", 0.9452, 0.7305, 0.0968], ["F", "1a", 0.0202, 0.3947, 0.2618], ["F", "1a", 0.1168, 0.6284, 0.4223], ["F", "1a", 0.2706, 0.0569, 0.4228], ["F", "1a", 0.2995, 0.6462, 0.9212], ["F", "1a", 0.3893, 0.8583, 0.0908], ["F", "1a", 0.4666, 0.9729, 0.765], ["F", "1a", 0.6256, 0.3854, 0.7598], ["F", "1a", 0.804, 0.3021, 0.0998], ["F", "1a", 0.9623, 0.3122, 0.5896]], "relaxed_in": "r²SCAN+U (U = 1 eV on V)", "starting_structure": "a calculated one from the Materials Project"}, "ground_state": {"method": "r²SCAN+U", "program": "our DFT code", "energy_above_hull_meV_per_atom": 13, "magnetic_order": "antiferromagnetic"}, "notes_on_the_results": {"notes": ["The remaining notes are on the crystal's structure and ground state.", "Another structure of this formula, one built by analogy in space group P-1, is large and not calculated here, and lies about 7 meV per atom below the crystal by learned potentials' estimate. The estimate rests on a structure that a learned potential relaxed, and DFT didn't."]}, "run_times": {"this_property": ["Our DFT code, r²SCAN+U single point with Bader charges (48 atoms, 96 k-points, spin-polarised): 18 min on 16 vCPUs (Intel Xeon)."]}}